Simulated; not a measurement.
{"formula": "AgBSe2", "space_group": "C2/c", "property": "refractive index and optical absorption", "method": {"name": "r²SCAN by independent particles, moved to HSE06's gap, without excitons, local fields, phonons or spin–orbit coupling", "program": "dft", "known_error": "In our tests on 54 crystals with direct gaps over 1.2 eV, it missed the refractive index measured below the gap by 3% on average, while Abbe numbers were about a quarter too high, and absorption near the edge was often only half the measured."}, "notes": ["The onsets share the error of HSE06's gap. In our tests on 80 compounds of Cu or Ag, HSE06 missed the measured gap by 0.35 eV on average, and was usually too narrow.", "The remaining notes are on the crystal's structure and ground state.", "r²SCAN puts Cu's and Ag's filled d levels too high, so such a compound's gap is typically 0.6 to 1.1 eV too narrow, and can close."], "caution": "The crystal's structure or ground state is in some doubt; see the notes after the results.", "structure": {"cell": {"a": 7.911, "b": 8.228, "c": 5.551, "beta": 122.29}, "sites": [["Ag", "4e", 0, 0.0558, 0.25], ["B", "4e", 0, 0.5088, 0.25], ["Se", "8f", 0.1677, 0.3724, 0.1419]], "relaxed_in": "r²SCAN", "starting_structure": "a calculated one from the Alexandria database"}, "values": {"refractive_index_at_long_wavelengths": 2.84, "electronic_permittivity": 8.05, "refractive_index_at_589_nm": 3.2, "refractive_index_at_589_nm_by_polarisation": {"along b": 3.1, "at 19° from c": 3.18, "at 51° from a": 3.32}, "birefringence_at_long_wavelengths": 0.216, "birefringence_at_589_nm": 0.219, "abbe_number": null, "onset_of_direct_absorption_at_1_per_μm_eV": 2.26, "onset_above_band_gap_eV": 0.54, "onset_of_direct_absorption_at_10_per_μm_eV": 2.76, "direct_absorption_at_589_nm_per_μm": 0, "efficiency_of_an_ideal_solar_cell_0.5_μm_thick_by_direct_absorption_percent": 12.7}, "ground_state": {"method": "r²SCAN", "program": "dft", "energy_above_hull_meV_per_atom": 85, "magnetic_order": "none"}, "notes_on_the_results": {"notes": ["Every transition is moved up by 0.45 eV, which makes the least direct gap 2.16 eV, as in HSE06. The band gap in HSE06 is 1.72 eV, and without phonons nothing is absorbed between the two.", "The transition across r²SCAN's least direct gap, at Γ, is allowed: its Kane energy 2|p|²/m is 2.23 eV, as a mean over polarisations.", "Some polarisation reaches 1 per μm at 2.17 eV, and at 2.49 eV all of them do, a spread of 0.31 eV. The first polarisation lies along b and the last at 11° from c, 90° apart.", "Up to 9 eV, the mean ε₂, smoothed by 0.1 eV, has peaks of 7.0 at 3.1 eV and 11 at 5.6 eV.", "The mean index rises by 0.4077 from 656 to 486 nm, for an Abbe number of 5.4, which doesn't count, since the crystal absorbs at or near those wavelengths.", "Sunlight (AM1.5G) offers 21.9 mA/cm² above the band gap of 1.72 eV, of which a film 500 nm thick on a mirror, with no reflection at its front, absorbs 9.9 by direct transitions. With only the radiative loss of a perfect absorber with that gap, a film's efficiency would be 12.7%. With so indirect a gap a real film also absorbs with a phonon's help, as silicon does, and could be far more efficient.", "The remaining notes are on the crystal's structure and ground state.", "Another structure of this formula, one built by analogy with a form of CuBSe₂, in space group I-42d, lies 32 meV per atom below the crystal."]}, "run_times": {"this_property": ["HSE06 single point with band energies (8 atoms, 100 k-points, bands at 6 k-points): 33 s on 16 vCPUs (Intel Xeon).", "r²SCAN single point with independent-particle optics (8 atoms, 100 k-points, 85 bands, k·p interpolation between the k-points): 68 s on 4 vCPUs (Intel Xeon).", "r²SCAN single point with independent-particle optics (8 atoms, 100 k-points, 1 k-point for the optics, 14 empty bands): 22 s on 4 vCPUs (Intel Xeon).", "Together these used 15 vCPU-minutes."]}}